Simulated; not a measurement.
{"material": "amorphous SiO₂/largely crystalline HfO₂ with an oxide layer of 75% Mg and 25% B", "family": "dipole layers between amorphous silica and largely crystalline hafnia", "design": {"dopant": "Mg", "codopant": "B", "share": 25}, "added_cations_1e14_per_cm2": {"B": 1.81, "Mg": 5.44}, "method": "Learned potentials made this structure. NEP89 quenched the two films, and PET-MAD relaxed them, and then, with every mass set to 25 u, melted the middle of the stack at 5000 K, held it at 3200 K for 4.5 ps, cooled it to 1400 K in 9 ps and then to 100 K, and relaxed it. r²SCAN at 500 eV (PAW, Γ point, dipole correction) then relaxed it for up to 12 steps, towards 0.12 eV/Å. Atoms tagged 0 stayed where the potentials put them, and those tagged 2 moved as one body. The undoped stacks' and crystalline oxides' values were calculated beforehand in the DFT code, with the same PAW files. A threshold shift is the vacuum step of a blank, which is the same stack with a layer of HfO₂, less this stack's.", "check_against_measurements": "This method missed its check: for six elements, differences between mean shifts were 0.32 V off, where 0.25 was allowed and predicting no change gives 0.44. That supports a large change's direction, and not its size. The other quantities are unchecked.", "limits": "There is no silicon channel, gate metal or fixed charge, and the layer was put at the interface by hand. The potentials have no explicit long-range electrostatics. PET-MAD's energies favour large dipoles more than r²SCAN's do, so it probably exaggerates differences between layers. The slab's free faces can set its gap. The melt's height is fixed by an assumed volume for each oxide, which the added thickness mostly repeats.", "note": "This is one small glass. Its step scatters from glass to glass by 0.6 to 1.2 V, depending on the layer, so only the mean of many is a prediction. A state's shares are as the DFT code divides it among the atoms, and another division would give other shares.", "zero_of_the_shifts": "The blank only adds HfO₂ to HfO₂, which should shift nothing, yet its vacuum step lies 0.26 ± 0.05 V from that of the stack with no layer, for an unknown cause. So the zero of these shifts is unsure by about that much, and those from the blank were mostly more negative than the measured ones. This layer's mean shift is negative from the blank and positive from the stack with no layer, so the calculation doesn't show which way it moves a threshold.", "threshold_shift_of_all_cells_V": {"mean": -0.248, "standard_error": 0.075, "cells": 127, "mean_from_the_stack_with_no_layer": 0.017}, "r2SCAN": {"vacuum_step_hafnia_less_silica_eV": -1.41, "slab_gap_eV": 3.899, "highest_filled_state_shares": {"O": 0.95, "Si": 0.01, "Hf": 0.0, "Mg": 0.02, "B": 0.02}, "lowest_empty_state_shares": {"O": 0.4, "Si": 0.0, "Hf": 0.6, "Mg": 0.0, "B": 0.0}, "threshold_shift_V": -0.216, "largest_force_left_eV_per_angstrom": 0.101, "dopants": {"B": {"effective_coordination_number": 2.98, "oxygen_bond_angstrom": 1.369, "share_of_its_oxygens_on_Si": 0.5, "share_of_its_oxygens_on_Hf": 0.17}, "Mg": {"effective_coordination_number": 4.7, "oxygen_bond_angstrom": 2.072, "share_of_its_oxygens_on_Si": 0.4, "share_of_its_oxygens_on_Hf": 0.6}}, "Si_O_Si_bridges": 42, "oxygens_on_one_Si": 12, "O_O_bonds": 0}, "structure_from_the_learned_potentials": {"cell_angstrom": [10.5, 10.5, 28.0], "elements": "O Si O O O O O O O O O O O Si Si Si O O Si Si O O O O Si Si O Si Si O Si O Si O O O O Si O Si Si O O O Si O O O O O Si O O O O O O O Si O Si O Si O O Si Si Si Si O O O O Hf O O O Hf O O O Hf O O Hf O O Hf Hf O O Hf O O O O Hf O O O O Hf Hf O Hf O Hf Hf O Hf O O O Hf O O Hf O O Hf O O O Hf Hf O Hf O O O O Hf Hf O O Hf O O O O O Hf O O Mg O Mg O O O O B Mg O Mg O Mg Mg B O O", "tags": "10011000111011110011001000001110011011000111110101101001111000011100110012112122211122112221111112212122222121121222112122112111221221122111222111111111111111111", "positions_angstrom": [[6.196, 9.349, 10.067], [8.002, 7.991, 5.992], [7.133, 3.147, 7.363], [7.988, 6.44, 9.381], [7.248, 8.03, 12.088], [8.863, 3.274, 5.455], [6.727, 7.056, 5.605], [1.797, 2.548, 8.442], [0.241, 8.78, 15.038], [2.226, 7.379, 17.224], [5.289, 4.588, 12.735], [3.029, 1.208, 6.528], [8.287, 0.084, 11.476], [5.324, 1.662, 10.768], [9.839, 3.748, 11.693], [3.158, 9.894, 15.055], [7.755, 9.486, 5.33], [6.931, 1.698, 5.106], [4.788, 4.514, 11.245], [0.814, 9.0, 13.533], [6.109, 5.636, 7.738], [7.339, 0.576, 7.466], [10.267, 3.52, 10.135], [2.779, 5.827, 8.344], [5.842, 5.8, 6.151], [6.678, 1.872, 8.233], [9.803, 2.257, 7.911], [6.895, 0.259, 5.908], [4.56, 9.47, 9.67], [2.288, 9.665, 13.736], [0.603, 6.031, 13.261], [10.271, 7.116, 8.123], [10.006, 3.238, 6.592], [0.063, 10.071, 12.554], [7.578, 8.19, 15.55], [5.298, 10.439, 5.91], [6.206, 5.017, 10.449], [1.695, 4.066, 15.052], [10.113, 4.796, 7.038], [2.876, 5.554, 6.744], [8.895, 7.682, 8.781], [6.703, 1.895, 9.842], [8.457, 4.266, 12.32], [4.312, 0.418, 10.419], [7.593, 9.148, 10.967], [1.78, 5.448, 14.232], [8.03, 8.326, 7.577], [3.639, 5.601, 10.78], [1.516, 6.285, 6.159], [5.912, 1.53, 12.243], [9.82, 0.667, 11.618], [4.183, 9.732, 8.076], [4.437, 3.033, 10.689], [0.881, 2.665, 5.943], [4.234, 6.1, 6.02], [8.889, 8.702, 10.01], [3.877, 0.902, 14.919], [3.372, 8.299, 10.02], [3.626, 6.703, 9.57], [3.01, 3.944, 6.55], [10.464, 6.344, 6.699], [6.355, 4.455, 5.336], [4.367, 0.51, 7.113], [0.472, 4.84, 12.154], [0.094, 0.979, 10.175], [6.441, 6.046, 9.216], [2.219, 2.569, 6.862], [7.271, 3.165, 5.75], [0.309, 2.295, 9.199], [5.21, 7.083, 9.325], [9.401, 7.14, 5.693], [5.075, 1.674, 8.016], [3.946, 9.973, 18.782], [9.235, 10.127, 22.466], [0.682, 9.995, 18.588], [0.479, 7.276, 19.232], [5.735, 8.663, 21.073], [9.239, 6.001, 18.842], [2.235, 0.886, 20.886], [2.236, 3.412, 21.074], [7.486, 0.92, 22.842], [7.469, 8.608, 17.512], [3.771, 4.762, 18.836], [9.706, 6.139, 14.048], [7.484, 7.545, 21.362], [3.983, 6.171, 22.834], [5.727, 7.269, 17.349], [4.072, 3.281, 17.449], [2.236, 10.128, 22.467], [3.986, 8.979, 22.894], [9.233, 0.881, 20.883], [5.81, 0.689, 18.796], [7.47, 2.013, 19.242], [7.558, 7.315, 19.199], [5.86, 9.856, 17.124], [5.617, 4.526, 17.175], [8.264, 6.28, 15.311], [3.985, 0.921, 22.837], [2.235, 8.661, 21.075], [7.487, 10.026, 19.06], [5.736, 6.137, 20.881], [2.184, 6.063, 18.738], [3.985, 2.296, 21.367], [9.235, 3.406, 21.078], [5.735, 4.88, 22.463], [7.482, 3.731, 22.892], [3.984, 7.547, 21.364], [0.516, 3.077, 17.431], [7.484, 8.979, 22.889], [4.078, 8.483, 17.39], [4.048, 2.045, 19.208], [0.486, 3.728, 22.892], [2.358, 2.733, 14.322], [5.736, 10.13, 22.466], [9.237, 8.658, 21.074], [0.482, 6.169, 22.842], [9.18, 0.701, 18.738], [3.933, 7.267, 19.193], [9.238, 6.13, 20.882], [2.289, 0.643, 18.787], [2.229, 6.135, 20.884], [3.986, 3.73, 22.892], [7.654, 4.831, 18.673], [0.446, 8.638, 17.039], [0.485, 7.541, 21.368], [2.38, 9.831, 16.517], [5.74, 5.813, 18.71], [7.85, 4.313, 15.64], [0.486, 8.978, 22.894], [7.484, 6.172, 22.834], [5.758, 1.942, 17.213], [2.235, 4.879, 22.466], [7.484, 2.293, 21.368], [0.407, 4.777, 18.488], [2.249, 1.983, 17.3], [0.486, 2.293, 21.366], [5.735, 3.413, 21.072], [9.225, 2.164, 17.294], [7.033, 2.084, 14.271], [0.489, 1.993, 19.237], [5.738, 0.887, 20.885], [9.235, 4.878, 22.466], [0.483, 0.918, 22.838], [0.163, 3.549, 15.37], [8.766, 3.127, 14.305], [2.293, 4.34, 16.568], [7.378, 3.29, 17.436], [6.37, 10.367, 13.898], [9.334, 7.033, 17.09], [9.181, 9.724, 17.248], [6.69, 6.24, 14.119], [3.549, 2.263, 14.783], [6.403, 8.383, 13.986], [0.957, 7.542, 12.779], [5.957, 4.267, 14.587], [9.851, 2.174, 12.377], [5.898, 0.748, 15.631], [7.13, 5.782, 12.26], [6.511, 1.122, 13.4], [4.315, 8.785, 15.267], [4.446, 3.134, 15.291]]}, "structure_after_r2SCAN": {"cell_angstrom": [10.5, 10.5, 28.0], "elements": "O Si O O O O O O O O O O O Si Si Si O O Si Si O O O O Si Si O Si Si O Si O Si O O O O Si O Si Si O O O Si O O O O O Si O O O O O O O Si O Si O Si O O Si Si Si Si O O O O Hf O O O Hf O O O Hf O O Hf O O Hf Hf O O Hf O O O O Hf O O O O Hf Hf O Hf O Hf Hf O Hf O O O Hf O O Hf O O Hf O O O Hf Hf O Hf O O O O Hf Hf O O Hf O O O O O Hf O O Mg O Mg O O O O B Mg O Mg O Mg Mg B O O", "tags": "10011000111011110011001000001110011011000111110101101001111000011100110012112122211122112221111112212122222121121222112122112111221221122111222111111111111111111", "positions_angstrom": [[6.227, 9.384, 10.027], [8.002, 7.991, 5.992], [7.133, 3.147, 7.363], [7.981, 6.461, 9.393], [7.294, 8.039, 11.998], [8.863, 3.274, 5.455], [6.727, 7.056, 5.605], [1.797, 2.548, 8.442], [0.499, 8.776, 14.863], [2.48, 7.467, 16.978], [5.314, 4.736, 12.735], [3.029, 1.208, 6.528], [8.329, 0.129, 11.438], [5.347, 1.722, 10.772], [9.903, 3.82, 11.596], [3.352, 9.974, 14.807], [7.755, 9.486, 5.33], [6.931, 1.698, 5.106], [4.792, 4.573, 11.258], [0.991, 9.051, 13.346], [6.109, 5.636, 7.738], [7.339, 0.576, 7.466], [10.267, 3.558, 10.044], [2.779, 5.827, 8.344], [5.842, 5.8, 6.151], [6.678, 1.872, 8.233], [9.803, 2.257, 7.911], [6.895, 0.259, 5.908], [4.579, 9.503, 9.673], [2.468, 9.727, 13.498], [0.766, 6.137, 13.023], [10.271, 7.116, 8.123], [10.006, 3.238, 6.592], [0.136, 10.143, 12.494], [7.824, 8.319, 15.32], [5.298, 10.439, 5.91], [6.199, 5.035, 10.428], [1.902, 4.184, 14.782], [10.113, 4.796, 7.038], [2.876, 5.554, 6.744], [8.895, 7.682, 8.781], [6.713, 1.935, 9.829], [8.541, 4.356, 12.243], [4.358, 0.45, 10.441], [7.628, 9.191, 10.918], [1.968, 5.577, 13.977], [8.03, 8.326, 7.577], [3.64, 5.647, 10.78], [1.516, 6.285, 6.159], [6.001, 1.681, 12.22], [9.862, 0.722, 11.576], [4.183, 9.732, 8.076], [4.439, 3.081, 10.724], [0.881, 2.665, 5.943], [4.234, 6.1, 6.02], [8.925, 8.741, 9.971], [4.039, 0.981, 14.665], [3.388, 8.33, 10.027], [3.624, 6.734, 9.562], [3.01, 3.944, 6.55], [10.464, 6.344, 6.699], [6.355, 4.455, 5.336], [4.367, 0.51, 7.113], [0.573, 4.907, 11.973], [0.128, 1.0, 10.138], [6.435, 6.066, 9.206], [2.219, 2.569, 6.862], [7.271, 3.165, 5.75], [0.321, 2.306, 9.171], [5.207, 7.105, 9.3], [9.401, 7.14, 5.693], [5.075, 1.674, 8.016], [4.181, 10.091, 18.539], [9.479, 10.251, 22.188], [0.923, 10.11, 18.372], [0.702, 7.399, 18.929], [5.978, 8.787, 20.795], [9.444, 6.088, 18.579], [2.479, 1.01, 20.608], [2.48, 3.536, 20.797], [7.729, 1.044, 22.564], [7.7, 8.743, 17.258], [4.012, 4.868, 18.581], [9.88, 6.29, 13.813], [7.728, 7.669, 21.085], [4.227, 6.295, 22.556], [5.967, 7.406, 17.095], [4.282, 3.386, 17.189], [2.479, 10.252, 22.19], [4.23, 9.103, 22.616], [9.477, 1.005, 20.605], [6.046, 0.817, 18.536], [7.72, 2.146, 18.97], [7.814, 7.439, 18.934], [6.076, 9.986, 16.874], [5.759, 4.725, 16.807], [8.479, 6.392, 15.106], [4.229, 1.045, 22.56], [2.479, 8.785, 20.798], [7.721, 10.163, 18.798], [5.98, 6.261, 20.603], [2.412, 6.153, 18.473], [4.229, 2.42, 21.089], [9.479, 3.53, 20.8], [5.979, 5.004, 22.185], [7.726, 3.855, 22.615], [4.227, 7.671, 21.087], [0.752, 3.192, 17.158], [7.728, 9.103, 22.612], [4.301, 8.602, 17.149], [4.275, 2.163, 18.938], [0.73, 3.852, 22.615], [2.578, 2.867, 14.04], [5.98, 10.254, 22.188], [9.48, 8.782, 20.797], [0.726, 6.293, 22.565], [9.433, 0.812, 18.47], [4.178, 7.374, 18.922], [9.482, 6.254, 20.604], [2.527, 0.76, 18.517], [2.473, 6.259, 20.606], [4.229, 3.854, 22.614], [7.832, 4.952, 18.377], [0.682, 8.701, 16.866], [0.728, 7.665, 21.09], [2.612, 9.932, 16.294], [5.941, 5.94, 18.423], [8.065, 4.422, 15.442], [0.729, 9.102, 22.616], [7.728, 6.296, 22.556], [5.999, 2.097, 16.977], [2.478, 5.003, 22.188], [7.728, 2.417, 21.09], [0.634, 4.886, 18.226], [2.484, 2.099, 17.021], [0.729, 2.417, 21.089], [5.979, 3.537, 20.794], [9.474, 2.263, 17.023], [7.363, 1.932, 14.145], [0.736, 2.118, 18.962], [5.981, 1.011, 20.608], [9.479, 5.002, 22.188], [0.727, 1.042, 22.56], [0.379, 3.672, 15.12], [8.889, 3.167, 14.127], [2.518, 4.458, 16.297], [7.636, 3.377, 17.173], [6.422, 10.357, 13.68], [9.562, 7.108, 16.838], [9.436, 9.821, 17.017], [6.802, 6.362, 14.052], [3.739, 2.342, 14.527], [6.462, 8.426, 13.888], [1.128, 7.637, 12.505], [5.977, 4.611, 14.646], [9.913, 2.249, 12.301], [6.105, 0.863, 15.406], [7.167, 5.842, 12.181], [6.701, 1.108, 13.247], [4.501, 8.849, 15.024], [4.652, 3.174, 15.073]]}, "run_times": ["melt and quench of 2 cells with the learned potential PET-MAD, 64 runs (161 atoms): 2,740 to 5,607 s each on 4 vCPUs (AMD EPYC, Intel Xeon).", "r²SCAN relaxation, 128 runs (161 atoms): 110 to 922 s each on 16 vCPUs (AMD EPYC, Intel Xeon).", "HSE06 single point, 4 runs (161 atoms): 529 to 701 s each on 16 vCPUs (AMD EPYC, Intel Xeon)."]}